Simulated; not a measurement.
{"formula": "Zn2Al7", "space_group": "P-31m", "property": "relaxed structure and formation energy", "method": {"name": "r²SCAN", "program": "dft", "known_error": "On alloys and other crystals with few anions or none in our tests, it missed measured formation enthalpies by 0.05 eV per atom and volumes by 1.5% on average. Its competing phases and elements may have used any of our builds. Put on one zero, their energies agreed within 0.13 meV per atom in nine of ten, but about one magnetic run in fifty ended in another state."}, "notes": ["A learned potential took the relaxation's first steps, and DFT finished it. No distortion of lower symmetry was looked for, except any that an order of spins or orbitals brings, so the crystal may be unstable against one.", "The hull is built from a list of measured and predicted phases of these elements, in the same method. Most of those were relaxed by a learned potential and then loosely by DFT, which in a few left the potential's cell as it was.", "The states at the Fermi level are averaged over about 0.1 eV.", "A label such as Al1 counts that element's sites, in the structure's order.", "The formation energy is relative to hcp Zn and fcc Al.", "Our list of phases has no other structure of this formula, so none was compared."], "values": {"formation_energy_eV_per_atom": 0.027, "energy_above_hull_meV_per_atom": 27, "cohesive_energy_eV_per_atom": 3.09, "band_gap_eV": 0.0, "states_at_fermi_level_per_eV_per_atom": 0.35, "unenhanced_sommerfeld_coefficient_mJ_per_K2_per_mol_of_atoms": 0.83, "density_g_per_cm3": 3.76, "volume_Å3_per_atom": 15.7, "magnetic_order": "none", "dimensions_of_bonding": 3, "is_polar": false, "nearest_neighbours_Å": {"Zn–Al": 2.79, "Al–Al": 2.8}, "neighbours": {"Zn": "9 Al (6 at 2.79 and 3 at 2.82 Å) and 3 Zn at 2.82 Å [cuboctahedron]", "Al1": "6 Al at 2.80 Å and 6 Zn at 2.82 Å [cuboctahedron]", "Al2": "2 Zn at 2.79 Å and 10 Al at 2.80 to 2.83 Å [cuboctahedron]"}, "lowest_mixture_of_other_formulas": [{"formula": "Al", "share_of_atoms": 0.778}, {"formula": "Zn", "share_of_atoms": 0.222}], "energy_above_that_mixture_meV_per_atom": 27}, "structure": {"cell": {"a": 4.885, "c": 6.838}, "sites": [["Zn", "2c", "1/3", "2/3", 0], ["Al", "1a", 0, 0, 0], ["Al", "6k", 0.3347, 0, 0.3321]], "relaxed_in": "r²SCAN", "before_relaxation": {"source": "a calculated one from the Alexandria database", "space_group": "P-31m", "cell": {"a": 4.932, "c": 6.947}, "sites": [["Zn", "2c", "1/3", "2/3", 0], ["Al", "1a", 0, 0, 0], ["Al", "6k", 0.3341, 0, 0.3329]]}}, "notes_on_the_results": {"notes": ["The relaxed crystal is itself among the listed phases, one from Alexandria.", "No moments survive from a start with parallel spins."]}, "run_times": {"relaxation_and_ground_state": ["The learned potential PET-MAD, first guess at the structure, which DFT may not use (9 atoms): 15 s on 4 vCPUs (AMD EPYC).", "r²SCAN single point, 4 runs (9 atoms): from 6 s (320 k-points, light settings) to 10 s (700 k-points) on 4 vCPUs (AMD EPYC), summing to 32 s.", "r²SCAN relaxation, 2 runs (9 atoms): 7 s (294 k-points, 6 steps) and 8 s (700 k-points, 8 steps) on 16 vCPUs (AMD EPYC).", "r²SCAN single point with band energies (9 atoms, 384 k-points, bands at 185 k-points): 6 s on 16 vCPUs (Intel Xeon).", "Together these used 8.7 vCPU-minutes."]}}